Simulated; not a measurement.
{"formula": "CuCrO2", "space_group": "R-3m", "property": "the elastic constants, and the bulk, shear and Young's moduli", "method": {"name": "small strains, starting from the crystal as relaxed in vdW-DF3-opt2", "program": "VASP 6.6.1", "run_in": "vdW-DF3-opt2", "as_run": ["VASP strained the relaxed crystal, in vdW-DF3-opt2."], "by_quantity": ["bulk modulus: vdW-DF3-opt2, Hill's mean"], "in_general": "The cell is strained slightly along each independent direction, its atoms are relaxed, and the elastic constants are read from the stresses, in the ground state's own method and magnetic order. The moduli are Hill's means for a dense polycrystal at 0 K. They say how a perfect crystal gives at first, and nothing of when it yields or breaks. Our DFT code, VASP or ABINIT gives the forces and stresses, and our own scripts fit the constants to them. Outside our DFT code they also relax the atoms, and they correct VASP's stress for its cutoff."}, "notes": ["VASP strained the relaxed crystal, in vdW-DF3-opt2."], "values": {"bulk_modulus_in_GPa": 155, "shear_modulus_in_GPa": 51, "Young's_modulus_in_GPa": 139}, "structure": {"cell": {"a": 2.929, "c": 17.334}, "sites": [["Cu", "3a", 0, 0, 0], ["Cr", "3b", 0, 0, 0.5], ["O", "6c", 0, 0, 0.1068]], "relaxed_in": "vdW-DF3-opt2", "starting_structure": "a measured one from the Crystallography Open Database"}, "notes_on_the_results": {"notes": ["Elastic constants in GPa (atoms relaxed under strains of about 1%, x along a and y in the plane of a and b, averaged over magnetic domains): C₁₁ = 192, C₁₂ = 75.4, C₁₃ = 146, C₃₃ = 477, C₄₄ = 32.4, C₁₄ = −5.6.", "A polycrystal, by Hill's mean: bulk modulus 155 GPa, shear modulus 51.4 GPa, Young's modulus 139 GPa, Poisson's ratio 0.35."]}, "run_times": {"this_calculation": ["The learned potential PET-OMat, finite-difference Hessian to precondition DFT's relaxation, 9 runs (16 atoms): 9 to 12 s each on 4 vCPUs (Intel Xeon), summing to 96 s.", "VASP, vdW-DF3-opt2 relaxation in a fixed cell for the elastic constants, 9 runs (16 atoms, 120 k-points, spin-polarised): from 5.5 min (2 steps) to 17 min (4 steps) on 32 vCPUs, summing to 97 min.", "Together these used 52 vCPU-hours."]}}